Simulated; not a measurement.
{"formula": "Ag3SbS3", "space_group": "P2_1/c", "property": "band gap under pressure", "method": {"name": "r²SCAN, from cells of slightly less and more volume with the shape and atoms relaxed, at 0 K", "program": "dft", "known_error": "In our tests of r²SCAN on nine mostly stiff crystals without moments, the gap's dE/d ln V was on average 1.0 eV from the measured one and its dE/dP 7 meV per GPa, though a soft crystal's error per GPa can be many times that."}, "notes": ["The slopes leave out spin–orbit coupling, which can change them.", "The remaining notes are on the crystal's structure and ground state.", "r²SCAN puts Cu's and Ag's filled d levels too high, so such a compound's gap is typically 0.6 to 1.1 eV too narrow, and can close."], "structure": {"cell": {"a": 6.91, "b": 16.024, "c": 6.275, "beta": 116.4}, "sites": [["Ag", "4e", 0.0161, 0.2428, 0.3038], ["Ag", "4e", 0.0959, 0.5999, 0.5344], ["Ag", "4e", 0.424, 0.1888, 0.202], ["Sb", "4e", 0.3018, 0.0527, 0.6727], ["S", "4e", 0.0367, 0.6359, 0.9487], ["S", "4e", 0.2752, 0.0556, 0.2651], ["S", "4e", 0.4517, 0.6689, 0.6355]], "relaxed_in": "r²SCAN", "starting_structure": "a measured one from the Crystallography Open Database"}, "values": {"gap_slope_with_pressure_meV_per_GPa": -112, "gap_slope_with_log_volume_eV": 3.27, "least_direct_gap_slope_with_log_volume_eV": 2.48, "hydrostatic_bulk_modulus_GPa": 29.1}, "ground_state": {"method": "r²SCAN", "program": "dft", "energy_above_hull_meV_per_atom": 0, "band_gap_eV": 1.73, "band_gap_with_spin_orbit_eV": 1.72, "magnetic_order": "none"}, "notes_on_the_results": {"notes": ["With 2% less and more volume (steps of 0.02 in ln V), and the shape and atoms relaxed, the pressure changes by +0.64 and −0.53 GPa, which is a bulk modulus of 29.1 GPa. Each 1% of volume changes a by 0.49%, b by 0.27% and c by 0.30%, and the angles too.", "The r²SCAN gap changes by −65 meV when squeezed and by +66 meV when stretched, so dE/d ln V is 3.27 eV and dE/dP is −112.3 meV per GPa.", "The least direct gap changes by −51 meV when squeezed and by +48 meV when stretched, so its dE/d ln V is 2.48 eV and its dE/dP is −85.2 meV per GPa."]}, "run_times": {"this_property": ["r²SCAN relaxation in a fixed cell, 9 runs (28 atoms, 72 k-points): from 38 s (3 steps) to 89 s (7 steps) on 16 vCPUs (AMD EPYC), summing to 9.8 min.", "r²SCAN single point with band energies, 3 runs (28 atoms, 16 k-points): from 18 s (bands at 35 k-points) to 25 s (bands at 55 k-points) on 16 vCPUs (AMD EPYC), summing to 63 s.", "Together these used 2.9 vCPU-hours."]}}